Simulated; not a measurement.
{"material": "amorphous Ho₀.₆Hf₀.₄O₁.₇ on GaN", "family": "amorphous insulators on GaN and silicon carbide", "design": {"channel": "GaN", "host": "Ho", "guest": "Hf", "share": 0.4, "nitrogen": 0}, "what": "one periodic stack of amorphous Ho₀.₆Hf₀.₄O₁.₇ and GaN(0001), with two interfaces", "formula": "Ga120Hf16Ho24H18N120O77", "method": "Quenched from the melt with the learned potential PET-MAD, and partly relaxed in r²SCAN (our DFT code) with the channel's inner planes held. The barriers use this stack's line-up, HSE06 edges for the channel, and dielectric-dependent PBE0 edges for the vibrating glass. The channel is two mirrored halves, whose backs are capped with hydrogen and face each other across a gap.", "check_against_measurements": {"summary": "Barriers for holes were compared with 18 photoemission values from three groups, mostly of simple oxides on GaN. A change of insulator within one group's values was 0.63 eV off, against 1.03 eV for predicting no change, but among the metal oxides alone it was hardly better than predicting no change. Barriers for electrons failed the same check (1.6 eV off, no better than no change), and oxynitrides, the interface's own dipole and the other properties are unchecked.", "properties": {"barrier for holes": {"bar": "missed, with an error in a change of 0.63 eV, where 0.5 was allowed and predicting no change gives 1.03", "least_change_taken_as_resolved": "0.65 eV"}}, "failed": {"barrier for electrons": "an error in a change of 1.63 eV, against a bar of 0.50 and 1.60 for predicting no change"}}, "known_limit": "Against 12 measured cases on GaN and SiC, ten of this method's conduction edges were within about 0.8 eV, as often high as low. MgO's was about 3 eV too low, and that of an oxide of Al and Ti 1.5 eV too high. So a change in the barrier for electrons between insulators was no better than predicting none. Where our DFT code holds a lanthanide's 4f shell in the core, it uses pslibrary's PAW files with an added f projector. That projector was set by agreement with VASP, so a repeat in VASP isn't wholly independent.", "caveats": ["The learned potential treated Ho as Y. DFT has Ho with its 4f shell in the core, so the edges leave out any 4f levels.", "By our own rule, a cell is partly crystallised if its cations' strongest Bragg peak is over half a perfect crystal's. Glassy ones have 0.15 to 0.4 of it, and some lie between.", "The hybrid's gaps of these glasses can miss those of real films by about 2 eV either way. Silica's is 9.9 eV against a measured 8.9 (Afanas'ev and Stesmans, 2000), and MgO's barriers on GaN are 2.3 eV for holes and 0.1 for electrons, against a measured 1.2 and 2.8 (Supardan and colleagues, 2019)."], "quench_ps": 13.8, "partly_crystallised": false, "strongest_bragg_peak_of_the_cations": 0.233, "barriers_ev": {"electrons": 1.464, "holes": 1.397}, "r2scan_gap_at_one_k_point_ev": 2.34, "largest_force_left_ev_angstrom": 0.061, "structure_from_learned_potential": {"lattice_angstrom": [[9.567, 5.524, 0.0], [-9.567, 5.524, 0.0], [0.0, 0.0, 46.76]], "sites_fractional": [["Ga", 0.0037, 0.4979, 0.6003], ["Ga", 0.1729, 0.8356, 0.6013], ["Ga", 1.0, 0.9957, 0.5975], ["Ga", 0.1685, 0.3278, 0.6], ["Ga", 0.3376, 0.6639, 0.6], ["Ga", 0.3349, 0.1655, 0.5984], ["Ga", 0.5023, 0.498, 0.5985], ["Ga", 0.6708, 0.8323, 0.6003], ["Ga", 0.5033, 0.9982, 0.5998], ["Ga", 0.6612, 0.3292, 0.6013], ["Ga", 0.8346, 0.6613, 0.5968], ["Ga", 0.8374, 0.1669, 0.6014], ["N", 0.1695, 0.6656, 0.5873], ["N", 0.3376, 1.0, 0.5859], ["N", 0.167, 0.163, 0.5853], ["N", 0.3329, 0.4953, 0.5862], ["N", 0.5035, 0.831, 0.5864], ["N", 0.5005, 0.3318, 0.5853], ["N", 0.6684, 0.666, 0.5855], ["N", 0.8337, 0.9997, 0.5862], ["N", 0.6707, 0.1677, 0.5872], ["N", 0.8338, 0.4917, 0.5865], ["N", 0.0043, 0.8299, 0.5856], ["N", 0.0035, 0.332, 0.5867], ["Ga", 0.167, 0.6667, 0.5451], ["Ga", 0.3337, 0.9996, 0.5445], ["Ga", 0.1671, 0.1667, 0.544], ["Ga", 0.3328, 0.4992, 0.5445], ["Ga", 0.5005, 0.8331, 0.5446], ["Ga", 0.5005, 0.3331, 0.544], ["Ga", 0.6665, 0.667, 0.544], ["Ga", 0.8328, 0.0002, 0.5445], ["Ga", 0.6675, 0.1672, 0.5452], ["Ga", 0.8332, 0.4977, 0.5446], ["Ga", 0.0014, 0.833, 0.5441], ["Ga", 0.0002, 0.3329, 0.5448], ["N", 0.0, 0.5, 0.5308], ["N", 0.1667, 0.8333, 0.5308], ["N", 0.0, 0.0, 0.5308], ["N", 0.1667, 0.3333, 0.5308], ["N", 0.3333, 0.6667, 0.5308], ["N", 0.3333, 0.1667, 0.5308], ["N", 0.5, 0.5, 0.5308], ["N", 0.6667, 0.8333, 0.5308], ["N", 0.5, 0.0, 0.5308], ["N", 0.6667, 0.3333, 0.5308], ["N", 0.8333, 0.6667, 0.5308], ["N", 0.8333, 0.1667, 0.5308], ["Ga", 0.0, 0.5, 0.4889], ["Ga", 0.1667, 0.8333, 0.4889], ["Ga", 0.0, 0.0, 0.4889], ["Ga", 0.1667, 0.3333, 0.4889], ["Ga", 0.3333, 0.6667, 0.4889], ["Ga", 0.3333, 0.1667, 0.4889], ["Ga", 0.5, 0.5, 0.4889], ["Ga", 0.6667, 0.8333, 0.4889], ["Ga", 0.5, 0.0, 0.4889], ["Ga", 0.6667, 0.3333, 0.4889], ["Ga", 0.8333, 0.6667, 0.4889], ["Ga", 0.8333, 0.1667, 0.4889], ["N", 0.1667, 0.6667, 0.4753], ["N", 0.3333, 1.0, 0.4753], ["N", 0.1667, 0.1667, 0.4753], ["N", 0.3333, 0.5, 0.4753], ["N", 0.5, 0.8333, 0.4753], ["N", 0.5, 0.3333, 0.4753], ["N", 0.6667, 0.6667, 0.4753], ["N", 0.8333, 1.0, 0.4753], ["N", 0.6667, 0.1667, 0.4753], ["N", 0.8333, 0.5, 0.4753], ["N", 0.0, 0.8333, 0.4753], ["N", 1.0, 0.3333, 0.4753], ["Ga", 0.1667, 0.6667, 0.4334], ["Ga", 0.3333, 1.0, 0.4334], ["Ga", 0.1667, 0.1667, 0.4334], ["Ga", 0.3333, 0.5, 0.4334], ["Ga", 0.5, 0.8333, 0.4334], ["Ga", 0.5, 0.3333, 0.4334], ["Ga", 0.6667, 0.6667, 0.4334], ["Ga", 0.8333, 1.0, 0.4334], ["Ga", 0.6667, 0.1667, 0.4334], ["Ga", 0.8333, 0.5, 0.4334], ["Ga", 0.0, 0.8333, 0.4334], ["Ga", 1.0, 0.3333, 0.4334], ["N", 0.0, 0.5, 0.4197], ["N", 0.1667, 0.8333, 0.4197], ["N", 0.0, 0.0, 0.4197], ["N", 0.1667, 0.3333, 0.4197], ["N", 0.3333, 0.6667, 0.4197], ["N", 0.3333, 0.1667, 0.4197], ["N", 0.5, 0.5, 0.4197], ["N", 0.6667, 0.8333, 0.4197], ["N", 0.5, 0.0, 0.4197], ["N", 0.6667, 0.3333, 0.4197], ["N", 0.8333, 0.6667, 0.4197], ["N", 0.8333, 0.1667, 0.4197], ["Ga", 0.0, 0.5, 0.3779], ["Ga", 0.1667, 0.8333, 0.3779], ["Ga", 0.0, 0.0, 0.3779], ["Ga", 0.1667, 0.3333, 0.3779], ["Ga", 0.3333, 0.6667, 0.3779], ["Ga", 0.3333, 0.1667, 0.3779], ["Ga", 0.5, 0.5, 0.3779], ["Ga", 0.6667, 0.8333, 0.3779], ["Ga", 0.5, 0.0, 0.3779], ["Ga", 0.6667, 0.3333, 0.3779], ["Ga", 0.8333, 0.6667, 0.3779], ["Ga", 0.8333, 0.1667, 0.3779], ["N", 0.1667, 0.6667, 0.3642], ["N", 0.3333, 1.0, 0.3642], ["N", 0.1667, 0.1667, 0.3642], ["N", 0.3333, 0.5, 0.3642], ["N", 0.5, 0.8333, 0.3642], ["N", 0.5, 0.3333, 0.3642], ["N", 0.6667, 0.6667, 0.3642], ["N", 0.8333, 1.0, 0.3642], ["N", 0.6667, 0.1667, 0.3642], ["N", 0.8333, 0.5, 0.3642], ["N", 0.0, 0.8333, 0.3642], ["N", 1.0, 0.3333, 0.3642], ["H", 0.3333, 1.0, 0.3424], ["H", 0.1667, 0.1667, 0.3424], ["H", 0.3333, 0.5, 0.3424], ["H", 0.5, 0.8333, 0.3424], ["H", 0.6667, 0.6667, 0.3424], ["H", 0.6667, 0.1667, 0.3424], ["H", 0.8333, 0.5, 0.3424], ["H", 0.0, 0.8333, 0.3424], ["H", 1.0, 0.3333, 0.3424], ["Ga", 0.0017, 0.5053, 0.9992], ["Ga", 0.1729, 0.8378, 0.0024], ["Ga", 0.0059, 0.9957, 0.0019], ["Ga", 0.1681, 0.3358, 0.9984], ["Ga", 0.3369, 0.6717, 0.9953], ["Ga", 0.332, 0.1714, 0.9997], ["Ga", 0.5001, 0.5055, 0.9992], ["Ga", 0.6716, 0.8435, 0.0004], ["Ga", 0.4977, 0.0067, 0.0009], ["Ga", 0.6676, 0.3358, 0.007], ["Ga", 0.8318, 0.67, 0.9985], ["Ga", 0.8406, 0.1723, 0.9972], ["N", 0.1716, 0.668, 0.0133], ["N", 0.3352, 0.0085, 0.0152], ["N", 0.1682, 0.1712, 0.0142], ["N", 0.3331, 0.5045, 0.0125], ["N", 0.4999, 0.8387, 0.0126], ["N", 0.5009, 0.3377, 0.0137], ["N", 0.6674, 0.6724, 0.0133], ["N", 0.8405, 0.0076, 0.0136], ["N", 0.6727, 0.1699, 0.0133], ["N", 0.8336, 0.5041, 0.0137], ["N", 0.9999, 0.8264, 0.0152], ["N", 0.0011, 0.3375, 0.0126], ["Ga", 0.1684, 0.6664, 0.0549], ["Ga", 0.3335, 0.0013, 0.0562], ["Ga", 0.167, 0.1679, 0.0555], ["Ga", 0.3327, 0.5011, 0.0544], ["Ga", 0.4988, 0.8324, 0.0547], ["Ga", 0.4982, 0.3339, 0.056], ["Ga", 0.6671, 0.6675, 0.055], ["Ga", 0.8344, 0.0014, 0.0552], ["Ga", 0.6681, 0.1654, 0.056], ["Ga", 0.8357, 0.5029, 0.056], ["Ga", 0.9997, 0.832, 0.0561], ["Ga", 0.0003, 0.3335, 0.0546], ["N", 0.0, 0.5, 0.0692], ["N", 0.1667, 0.8333, 0.0692], ["N", 0.0, 0.0, 0.0692], ["N", 0.1667, 0.3333, 0.0692], ["N", 0.3333, 0.6667, 0.0692], ["N", 0.3333, 0.1667, 0.0692], ["N", 0.5, 0.5, 0.0692], ["N", 0.6667, 0.8333, 0.0692], ["N", 0.5, 0.0, 0.0692], ["N", 0.6667, 0.3333, 0.0692], ["N", 0.8333, 0.6667, 0.0692], ["N", 0.8333, 0.1667, 0.0692], ["Ga", 0.0, 0.5, 0.1111], ["Ga", 0.1667, 0.8333, 0.1111], ["Ga", 0.0, 0.0, 0.1111], ["Ga", 0.1667, 0.3333, 0.1111], ["Ga", 0.3333, 0.6667, 0.1111], ["Ga", 0.3333, 0.1667, 0.1111], ["Ga", 0.5, 0.5, 0.1111], ["Ga", 0.6667, 0.8333, 0.1111], ["Ga", 0.5, 0.0, 0.1111], ["Ga", 0.6667, 0.3333, 0.1111], ["Ga", 0.8333, 0.6667, 0.1111], ["Ga", 0.8333, 0.1667, 0.1111], ["N", 0.1667, 0.6667, 0.1248], ["N", 0.3333, 1.0, 0.1248], ["N", 0.1667, 0.1667, 0.1248], ["N", 0.3333, 0.5, 0.1248], ["N", 0.5, 0.8333, 0.1248], ["N", 0.5, 0.3333, 0.1248], ["N", 0.6667, 0.6667, 0.1248], ["N", 0.8333, 1.0, 0.1248], ["N", 0.6667, 0.1667, 0.1248], ["N", 0.8333, 0.5, 0.1248], ["N", 0.0, 0.8333, 0.1248], ["N", 1.0, 0.3333, 0.1248], ["Ga", 0.1667, 0.6667, 0.1666], ["Ga", 0.3333, 1.0, 0.1666], ["Ga", 0.1667, 0.1667, 0.1666], ["Ga", 0.3333, 0.5, 0.1666], ["Ga", 0.5, 0.8333, 0.1666], ["Ga", 0.5, 0.3333, 0.1666], ["Ga", 0.6667, 0.6667, 0.1666], ["Ga", 0.8333, 1.0, 0.1666], ["Ga", 0.6667, 0.1667, 0.1666], ["Ga", 0.8333, 0.5, 0.1666], ["Ga", 0.0, 0.8333, 0.1666], ["Ga", 1.0, 0.3333, 0.1666], ["N", 0.0, 0.5, 0.1803], ["N", 0.1667, 0.8333, 0.1803], ["N", 0.0, 0.0, 0.1803], ["N", 0.1667, 0.3333, 0.1803], ["N", 0.3333, 0.6667, 0.1803], ["N", 0.3333, 0.1667, 0.1803], ["N", 0.5, 0.5, 0.1803], ["N", 0.6667, 0.8333, 0.1803], ["N", 0.5, 0.0, 0.1803], ["N", 0.6667, 0.3333, 0.1803], ["N", 0.8333, 0.6667, 0.1803], ["N", 0.8333, 0.1667, 0.1803], ["Ga", 0.0, 0.5, 0.2222], ["Ga", 0.1667, 0.8333, 0.2222], ["Ga", 0.0, 0.0, 0.2222], ["Ga", 0.1667, 0.3333, 0.2222], ["Ga", 0.3333, 0.6667, 0.2222], ["Ga", 0.3333, 0.1667, 0.2222], ["Ga", 0.5, 0.5, 0.2222], ["Ga", 0.6667, 0.8333, 0.2222], ["Ga", 0.5, 0.0, 0.2222], ["Ga", 0.6667, 0.3333, 0.2222], ["Ga", 0.8333, 0.6667, 0.2222], ["Ga", 0.8333, 0.1667, 0.2222], ["N", 0.1667, 0.6667, 0.2359], ["N", 0.3333, 1.0, 0.2359], ["N", 0.1667, 0.1667, 0.2359], ["N", 0.3333, 0.5, 0.2359], ["N", 0.5, 0.8333, 0.2359], ["N", 0.5, 0.3333, 0.2359], ["N", 0.6667, 0.6667, 0.2359], ["N", 0.8333, 1.0, 0.2359], ["N", 0.6667, 0.1667, 0.2359], ["N", 0.8333, 0.5, 0.2359], ["N", 0.0, 0.8333, 0.2359], ["N", 1.0, 0.3333, 0.2359], ["H", 0.3333, 1.0, 0.2577], ["H", 0.1667, 0.1667, 0.2577], ["H", 0.3333, 0.5, 0.2577], ["H", 0.5, 0.8333, 0.2577], ["H", 0.6667, 0.6667, 0.2577], ["H", 0.6667, 0.1667, 0.2577], ["H", 0.8333, 0.5, 0.2577], ["H", 0.0, 0.8333, 0.2577], ["H", 1.0, 0.3333, 0.2577], ["O", 0.3523, 0.6558, 0.6393], ["Ho", 0.6449, 0.58, 0.7257], ["O", 0.3839, 0.3705, 0.7506], ["O", 0.5131, 0.2143, 0.7969], ["O", 0.5591, 0.0873, 0.6956], ["O", 0.9264, 0.9265, 0.7791], ["O", 0.0227, 0.953, 0.6882], ["O", 0.2051, 0.8488, 0.64], ["O", 0.8579, 0.3182, 0.6902], ["O", 0.3862, 0.1726, 0.9044], ["O", 0.6984, 0.7073, 0.6852], ["O", 0.5523, 0.9904, 0.8335], ["O", 0.6419, 0.4102, 0.6969], ["Hf", 0.3259, 0.0224, 0.9374], ["O", 0.5711, 0.3305, 0.8538], ["Ho", 0.9992, 0.0787, 0.8128], ["O", 0.3229, 0.0567, 0.8475], ["O", 0.6845, 0.8278, 0.6406], ["Ho", 0.2269, 0.3937, 0.725], ["O", 0.7749, 0.2889, 0.8279], ["O", 0.3138, 0.337, 0.8592], ["Ho", 0.3556, 0.3549, 0.9284], ["O", 0.1457, 0.9219, 0.9129], ["O", 0.4926, 0.8019, 0.6877], ["Ho", 0.8205, 0.4736, 0.6663], ["Ho", 0.2319, 0.7252, 0.7777], ["Hf", 0.4843, 0.3549, 0.6679], ["O", 0.7175, 0.1086, 0.8877], ["O", 0.9971, 0.9799, 0.6369], ["O", 0.3564, 0.5543, 0.8283], ["O", 0.0736, 0.2149, 0.693], ["Hf", 0.4367, 0.7708, 0.8326], ["Hf", 0.1558, 0.8714, 0.8253], ["O", 0.2326, 0.1919, 0.8007], ["Hf", 0.8805, 0.2446, 0.8563], ["O", 0.2548, 0.8472, 0.6995], ["O", 0.8261, 0.1159, 0.7944], ["Ho", 0.3211, 0.1485, 0.7633], ["O", 0.5696, 0.8139, 0.9078], ["Hf", 0.5098, 0.6594, 0.6645], ["O", 0.9927, 0.5195, 0.9605], ["Ho", 0.1668, 0.0722, 0.882], ["O", 0.0186, 0.3885, 0.882], ["Hf", 0.2179, 0.4595, 0.863], ["O", 0.2426, 0.7483, 0.8241], ["O", 0.5336, 0.6721, 0.7442], ["Ho", 0.4209, 0.5425, 0.7827], ["Ho", 0.0731, 0.4272, 0.9306], ["O", 0.8434, 0.1708, 0.9562], ["Ho", 0.715, 0.2123, 0.7263], ["O", 0.8724, 0.7792, 0.7308], ["Ho", 0.7053, 0.4251, 0.8044], ["O", 0.0454, 0.2357, 0.7521], ["O", 0.058, 0.3256, 0.8296], ["Ho", 0.9509, 0.0264, 0.7332], ["O", 0.3383, 0.1843, 0.9603], ["O", 0.8335, 0.6463, 0.6357], ["O", 0.0273, 0.9667, 0.9647], ["O", 0.4232, 0.9427, 0.9099], ["Hf", 0.0182, 0.3318, 0.667], ["O", 0.5586, 0.5237, 0.9035], ["O", 0.4352, 0.4867, 0.6911], ["O", 0.7547, 0.0225, 0.7168], ["Ho", 0.3776, 0.0216, 0.6685], ["Hf", 0.0781, 0.8296, 0.7154], ["O", 0.1607, 0.4943, 0.6909], ["Hf", 0.3942, 0.253, 0.8282], ["O", 0.3302, 0.1736, 0.6381], ["O", 0.0492, 0.9561, 0.8425], ["O", 0.3529, 0.684, 0.9557], ["O", 0.7326, 0.5732, 0.7698], ["Ho", 0.5127, 0.1199, 0.8744], ["O", 0.3246, 0.1865, 0.6885], ["Ho", 0.5391, 0.5324, 0.8598], ["O", 0.8797, 0.0659, 0.8523], ["Hf", 0.1479, 0.1313, 0.6636], ["O", 0.8464, 0.9058, 0.9059], ["O", 0.8529, 0.1742, 0.6411], ["O", 0.687, 0.8712, 0.9614], ["O", 0.0131, 0.491, 0.6414], ["Ho", 0.9883, 0.3396, 0.7835], ["Hf", 0.9171, 0.745, 0.7723], ["Ho", 0.0274, 0.7262, 0.9389], ["O", 0.2808, 0.4972, 0.9063], ["O", 0.1261, 0.2055, 0.9074], ["Hf", 0.344, 0.7181, 0.9135], ["O", 0.965, 0.6888, 0.6829], ["Hf", 0.8722, 0.7992, 0.6623], ["O", 0.1401, 0.6456, 0.9139], ["Ho", 0.2008, 0.681, 0.6666], ["O", 0.9754, 0.6955, 0.8099], ["O", 0.2275, 0.9315, 0.7872], ["Ho", 0.6758, 0.0155, 0.668], ["Ho", 0.6578, 0.6868, 0.9361], ["O", 0.8224, 0.6657, 0.9588], ["O", 0.3292, 0.6787, 0.8695], ["O", 0.1574, 0.3236, 0.959], ["Ho", 0.5467, 0.8649, 0.7327], ["O", 0.445, 0.7683, 0.7884], ["O", 0.5005, 0.0472, 0.9624], ["Ho", 0.6337, 0.0055, 0.9368], ["O", 0.5189, 0.0032, 0.6387], ["O", 0.2047, 0.516, 0.7656], ["Hf", 0.6466, 0.1144, 0.7976], ["O", 0.6175, 0.764, 0.8495], ["O", 0.4991, 0.5079, 0.9604], ["Hf", 0.7251, 0.9197, 0.8776], ["O", 0.7838, 0.3207, 0.7704], ["O", 0.5247, 0.4581, 0.8125], ["O", 0.5016, 0.4995, 0.638], ["O", 0.1503, 0.0139, 0.7365], ["O", 0.1497, 0.2927, 0.6398], ["O", 0.6329, 0.3373, 0.6408], ["Ho", 0.974, 0.0792, 0.9389], ["O", 0.2086, 0.8533, 0.9637], ["O", 0.059, 0.7096, 0.7498], ["O", 0.565, 0.0441, 0.7584]]}, "structure_after_r2scan": {"lattice_angstrom": [[9.567, 5.524, 0.0], [-9.567, 5.524, 0.0], [0.0, 0.0, 46.76]], "sites_fractional": [["Ga", 0.0018, 0.4975, 0.6009], ["Ga", 0.1722, 0.8344, 0.6024], ["Ga", 0.9983, 0.9943, 0.598], ["Ga", 0.1665, 0.3264, 0.6005], ["Ga", 0.334, 0.6614, 0.5993], ["Ga", 0.3327, 0.1643, 0.5993], ["Ga", 0.5002, 0.4969, 0.5983], ["Ga", 0.6677, 0.8314, 0.6002], ["Ga", 0.5012, 0.9977, 0.6003], ["Ga", 0.6594, 0.3283, 0.6019], ["Ga", 0.8324, 0.6603, 0.5976], ["Ga", 0.8351, 0.1653, 0.6013], ["N", 0.167, 0.6648, 0.5873], ["N", 0.3355, 0.9992, 0.5864], ["N", 0.1652, 0.1618, 0.5857], ["N", 0.3307, 0.4931, 0.586], ["N", 0.5006, 0.8304, 0.5865], ["N", 0.4986, 0.3303, 0.5857], ["N", 0.6667, 0.6654, 0.5856], ["N", 0.8325, 0.9984, 0.5863], ["N", 0.6687, 0.1668, 0.5874], ["N", 0.8319, 0.4912, 0.587], ["N", 0.003, 0.8285, 0.5863], ["N", 0.002, 0.3315, 0.5871], ["Ga", 0.1664, 0.6668, 0.5452], ["Ga", 0.3335, 0.9996, 0.5448], ["Ga", 0.1669, 0.1666, 0.5443], ["Ga", 0.3325, 0.4988, 0.5444], ["Ga", 0.5003, 0.8333, 0.5447], ["Ga", 0.5002, 0.3327, 0.5443], ["Ga", 0.6665, 0.667, 0.5441], ["Ga", 0.8328, 0.0001, 0.5446], ["Ga", 0.6671, 0.1672, 0.5453], ["Ga", 0.8329, 0.4976, 0.5449], ["Ga", 0.0014, 0.8328, 0.5446], ["Ga", 0.0003, 0.3331, 0.5451], ["N", 0.0, 0.5, 0.5308], ["N", 0.1667, 0.8333, 0.5308], ["N", 0.0, 0.0, 0.5308], ["N", 0.1667, 0.3333, 0.5308], ["N", 0.3333, 0.6667, 0.5308], ["N", 0.3333, 0.1667, 0.5308], ["N", 0.5, 0.5, 0.5308], ["N", 0.6667, 0.8333, 0.5308], ["N", 0.5, 0.0, 0.5308], ["N", 0.6667, 0.3333, 0.5308], ["N", 0.8333, 0.6667, 0.5308], ["N", 0.8333, 0.1667, 0.5308], ["Ga", 0.0, 0.5, 0.4889], ["Ga", 0.1667, 0.8333, 0.4889], ["Ga", 0.0, 0.0, 0.4889], ["Ga", 0.1667, 0.3333, 0.4889], ["Ga", 0.3333, 0.6667, 0.4889], ["Ga", 0.3333, 0.1667, 0.4889], ["Ga", 0.5, 0.5, 0.4889], ["Ga", 0.6667, 0.8333, 0.4889], ["Ga", 0.5, 0.0, 0.4889], ["Ga", 0.6667, 0.3333, 0.4889], ["Ga", 0.8333, 0.6667, 0.4889], ["Ga", 0.8333, 0.1667, 0.4889], ["N", 0.1667, 0.6667, 0.4753], ["N", 0.3333, 1.0, 0.4753], ["N", 0.1667, 0.1667, 0.4753], ["N", 0.3333, 0.5, 0.4753], ["N", 0.5, 0.8333, 0.4753], ["N", 0.5, 0.3333, 0.4753], ["N", 0.6667, 0.6667, 0.4753], ["N", 0.8333, 1.0, 0.4753], ["N", 0.6667, 0.1667, 0.4753], ["N", 0.8333, 0.5, 0.4753], ["N", 0.0, 0.8333, 0.4753], ["N", 1.0, 0.3333, 0.4753], ["Ga", 0.1667, 0.6667, 0.4334], ["Ga", 0.3333, 1.0, 0.4334], ["Ga", 0.1667, 0.1667, 0.4334], ["Ga", 0.3333, 0.5, 0.4334], ["Ga", 0.5, 0.8333, 0.4334], ["Ga", 0.5, 0.3333, 0.4334], ["Ga", 0.6667, 0.6667, 0.4334], ["Ga", 0.8333, 1.0, 0.4334], ["Ga", 0.6667, 0.1667, 0.4334], ["Ga", 0.8333, 0.5, 0.4334], ["Ga", 0.0, 0.8333, 0.4334], ["Ga", 1.0, 0.3333, 0.4334], ["N", 0.0, 0.5, 0.4197], ["N", 0.1667, 0.8333, 0.4197], ["N", 0.0, 0.0, 0.4197], ["N", 0.1667, 0.3333, 0.4197], ["N", 0.3333, 0.6667, 0.4197], ["N", 0.3333, 0.1667, 0.4197], ["N", 0.5, 0.5, 0.4197], ["N", 0.6667, 0.8333, 0.4197], ["N", 0.5, 0.0, 0.4197], ["N", 0.6667, 0.3333, 0.4197], ["N", 0.8333, 0.6667, 0.4197], ["N", 0.8333, 0.1667, 0.4197], ["Ga", 0.0, 0.5, 0.3779], ["Ga", 0.1667, 0.8333, 0.3779], ["Ga", 0.0, 0.0, 0.3779], ["Ga", 0.1667, 0.3333, 0.3779], ["Ga", 0.3333, 0.6667, 0.3779], ["Ga", 0.3333, 0.1667, 0.3779], ["Ga", 0.5, 0.5, 0.3779], ["Ga", 0.6667, 0.8333, 0.3779], ["Ga", 0.5, 0.0, 0.3779], ["Ga", 0.6667, 0.3333, 0.3779], ["Ga", 0.8333, 0.6667, 0.3779], ["Ga", 0.8333, 0.1667, 0.3779], ["N", 0.1667, 0.6667, 0.3642], ["N", 0.3333, 1.0, 0.3642], ["N", 0.1667, 0.1667, 0.3642], ["N", 0.3333, 0.5, 0.3642], ["N", 0.5, 0.8333, 0.3642], ["N", 0.5, 0.3333, 0.3642], ["N", 0.6667, 0.6667, 0.3642], ["N", 0.8333, 1.0, 0.3642], ["N", 0.6667, 0.1667, 0.3642], ["N", 0.8333, 0.5, 0.3642], ["N", 0.0, 0.8333, 0.3642], ["N", 1.0, 0.3333, 0.3642], ["H", 0.3333, 1.0, 0.3424], ["H", 0.1667, 0.1667, 0.3424], ["H", 0.3333, 0.5, 0.3424], ["H", 0.5, 0.8333, 0.3424], ["H", 0.6667, 0.6667, 0.3424], ["H", 0.6667, 0.1667, 0.3424], ["H", 0.8333, 0.5, 0.3424], ["H", 0.0, 0.8333, 0.3424], ["H", 1.0, 0.3333, 0.3424], ["Ga", 0.9991, 0.5036, 0.9994], ["Ga", 0.1688, 0.8354, 0.0025], ["Ga", 0.0055, 0.9982, 0.002], ["Ga", 0.1669, 0.3366, 0.9986], ["Ga", 0.3354, 0.6714, 0.9956], ["Ga", 0.3303, 0.1708, 0.9998], ["Ga", 0.4969, 0.5039, 0.9991], ["Ga", 0.6701, 0.8431, 0.9997], ["Ga", 0.495, 0.0058, 0.0009], ["Ga", 0.6667, 0.3363, 0.0066], ["Ga", 0.8286, 0.6697, 0.9982], ["Ga", 0.8384, 0.1713, 0.9966], ["N", 0.1697, 0.667, 0.0133], ["N", 0.3321, 0.0066, 0.0151], ["N", 0.1678, 0.1723, 0.0144], ["N", 0.332, 0.5051, 0.0128], ["N", 0.4995, 0.839, 0.0125], ["N", 0.4996, 0.3371, 0.0136], ["N", 0.6648, 0.6719, 0.013], ["N", 0.8384, 0.0073, 0.0133], ["N", 0.6707, 0.1696, 0.0129], ["N", 0.832, 0.5049, 0.0138], ["N", 0.9973, 0.8268, 0.015], ["N", 0.9985, 0.3358, 0.0127], ["Ga", 0.1682, 0.6662, 0.0549], ["Ga", 0.333, 0.0011, 0.0561], ["Ga", 0.1669, 0.1681, 0.0555], ["Ga", 0.3324, 0.5011, 0.0545], ["Ga", 0.499, 0.8326, 0.0546], ["Ga", 0.4981, 0.3339, 0.0559], ["Ga", 0.6667, 0.6675, 0.0548], ["Ga", 0.834, 0.0014, 0.055], ["Ga", 0.6681, 0.1654, 0.0557], ["Ga", 0.8354, 0.503, 0.0559], ["Ga", 0.9992, 0.8319, 0.0559], ["Ga", 0.9999, 0.3331, 0.0545], ["N", 0.0, 0.5, 0.0692], ["N", 0.1667, 0.8333, 0.0692], ["N", 0.0, 0.0, 0.0692], ["N", 0.1667, 0.3333, 0.0692], ["N", 0.3333, 0.6667, 0.0692], ["N", 0.3333, 0.1667, 0.0692], ["N", 0.5, 0.5, 0.0692], ["N", 0.6667, 0.8333, 0.0692], ["N", 0.5, 0.0, 0.0692], ["N", 0.6667, 0.3333, 0.0692], ["N", 0.8333, 0.6667, 0.0692], ["N", 0.8333, 0.1667, 0.0692], ["Ga", 0.0, 0.5, 0.1111], ["Ga", 0.1667, 0.8333, 0.1111], ["Ga", 0.0, 0.0, 0.1111], ["Ga", 0.1667, 0.3333, 0.1111], ["Ga", 0.3333, 0.6667, 0.1111], ["Ga", 0.3333, 0.1667, 0.1111], ["Ga", 0.5, 0.5, 0.1111], ["Ga", 0.6667, 0.8333, 0.1111], ["Ga", 0.5, 0.0, 0.1111], ["Ga", 0.6667, 0.3333, 0.1111], ["Ga", 0.8333, 0.6667, 0.1111], ["Ga", 0.8333, 0.1667, 0.1111], ["N", 0.1667, 0.6667, 0.1248], ["N", 0.3333, 1.0, 0.1248], ["N", 0.1667, 0.1667, 0.1248], ["N", 0.3333, 0.5, 0.1248], ["N", 0.5, 0.8333, 0.1248], ["N", 0.5, 0.3333, 0.1248], ["N", 0.6667, 0.6667, 0.1248], ["N", 0.8333, 1.0, 0.1248], ["N", 0.6667, 0.1667, 0.1248], ["N", 0.8333, 0.5, 0.1248], ["N", 0.0, 0.8333, 0.1248], ["N", 1.0, 0.3333, 0.1248], ["Ga", 0.1667, 0.6667, 0.1666], ["Ga", 0.3333, 1.0, 0.1666], ["Ga", 0.1667, 0.1667, 0.1666], ["Ga", 0.3333, 0.5, 0.1666], ["Ga", 0.5, 0.8333, 0.1666], ["Ga", 0.5, 0.3333, 0.1666], ["Ga", 0.6667, 0.6667, 0.1666], ["Ga", 0.8333, 1.0, 0.1666], ["Ga", 0.6667, 0.1667, 0.1666], ["Ga", 0.8333, 0.5, 0.1666], ["Ga", 0.0, 0.8333, 0.1666], ["Ga", 1.0, 0.3333, 0.1666], ["N", 0.0, 0.5, 0.1803], ["N", 0.1667, 0.8333, 0.1803], ["N", 0.0, 0.0, 0.1803], ["N", 0.1667, 0.3333, 0.1803], ["N", 0.3333, 0.6667, 0.1803], ["N", 0.3333, 0.1667, 0.1803], ["N", 0.5, 0.5, 0.1803], ["N", 0.6667, 0.8333, 0.1803], ["N", 0.5, 0.0, 0.1803], ["N", 0.6667, 0.3333, 0.1803], ["N", 0.8333, 0.6667, 0.1803], ["N", 0.8333, 0.1667, 0.1803], ["Ga", 0.0, 0.5, 0.2222], ["Ga", 0.1667, 0.8333, 0.2222], ["Ga", 0.0, 0.0, 0.2222], ["Ga", 0.1667, 0.3333, 0.2222], ["Ga", 0.3333, 0.6667, 0.2222], ["Ga", 0.3333, 0.1667, 0.2222], ["Ga", 0.5, 0.5, 0.2222], ["Ga", 0.6667, 0.8333, 0.2222], ["Ga", 0.5, 0.0, 0.2222], ["Ga", 0.6667, 0.3333, 0.2222], ["Ga", 0.8333, 0.6667, 0.2222], ["Ga", 0.8333, 0.1667, 0.2222], ["N", 0.1667, 0.6667, 0.2359], ["N", 0.3333, 1.0, 0.2359], ["N", 0.1667, 0.1667, 0.2359], ["N", 0.3333, 0.5, 0.2359], ["N", 0.5, 0.8333, 0.2359], ["N", 0.5, 0.3333, 0.2359], ["N", 0.6667, 0.6667, 0.2359], ["N", 0.8333, 1.0, 0.2359], ["N", 0.6667, 0.1667, 0.2359], ["N", 0.8333, 0.5, 0.2359], ["N", 0.0, 0.8333, 0.2359], ["N", 1.0, 0.3333, 0.2359], ["H", 0.3333, 1.0, 0.2577], ["H", 0.1667, 0.1667, 0.2577], ["H", 0.3333, 0.5, 0.2577], ["H", 0.5, 0.8333, 0.2577], ["H", 0.6667, 0.6667, 0.2577], ["H", 0.6667, 0.1667, 0.2577], ["H", 0.8333, 0.5, 0.2577], ["H", 0.0, 0.8333, 0.2577], ["H", 1.0, 0.3333, 0.2577], ["O", 0.3418, 0.6448, 0.6383], ["Ho", 0.6338, 0.5857, 0.7244], ["O", 0.3206, 0.3429, 0.7545], ["O", 0.4941, 0.2027, 0.7969], ["O", 0.5577, 0.0779, 0.6979], ["O", 0.9055, 0.9184, 0.7797], ["O", 0.011, 0.951, 0.6892], ["O", 0.2051, 0.8456, 0.6412], ["O", 0.8464, 0.3079, 0.6895], ["O", 0.3689, 0.163, 0.9046], ["O", 0.688, 0.7165, 0.6857], ["O", 0.5363, 0.981, 0.835], ["O", 0.6382, 0.4218, 0.6961], ["Hf", 0.3114, 0.0139, 0.9378], ["O", 0.5511, 0.325, 0.853], ["Ho", 0.9743, 0.059, 0.8155], ["O", 0.3134, 0.0553, 0.8488], ["O", 0.6753, 0.8278, 0.6405], ["Ho", 0.177, 0.3786, 0.7283], ["O", 0.7583, 0.2854, 0.8291], ["O", 0.2911, 0.3227, 0.8592], ["Ho", 0.3375, 0.3452, 0.9294], ["O", 0.1288, 0.9119, 0.9138], ["O", 0.4566, 0.7857, 0.6857], ["Ho", 0.8148, 0.4718, 0.6674], ["Ho", 0.1883, 0.7052, 0.781], ["Hf", 0.4785, 0.354, 0.6683], ["O", 0.6976, 0.0945, 0.8886], ["O", 0.9939, 0.9777, 0.6375], ["O", 0.3294, 0.5407, 0.8286], ["O", 0.0626, 0.2108, 0.6935], ["Hf", 0.4108, 0.7601, 0.8328], ["Hf", 0.1661, 0.9034, 0.8209], ["O", 0.202, 0.1295, 0.803], ["Hf", 0.8587, 0.2279, 0.8566], ["O", 0.2474, 0.8486, 0.7007], ["O", 0.8081, 0.1075, 0.7998], ["Ho", 0.3066, 0.135, 0.7621], ["O", 0.5516, 0.803, 0.9085], ["Hf", 0.5007, 0.6544, 0.6638], ["O", 0.9816, 0.5093, 0.961], ["Ho", 0.1515, 0.0595, 0.8827], ["O", 0.9953, 0.3691, 0.8828], ["Hf", 0.1953, 0.4449, 0.8637], ["O", 0.2333, 0.7678, 0.8276], ["O", 0.5079, 0.6613, 0.744], ["Ho", 0.3911, 0.534, 0.7823], ["Ho", 0.0509, 0.4051, 0.9312], ["O", 0.8374, 0.1655, 0.9554], ["Ho", 0.7336, 0.1911, 0.7286], ["O", 0.8539, 0.7754, 0.7308], ["Ho", 0.676, 0.4067, 0.8038], ["O", 0.9659, 0.2251, 0.7474], ["O", 0.0385, 0.307, 0.8306], ["Ho", 0.9286, 0.0105, 0.7331], ["O", 0.3331, 0.18, 0.9606], ["O", 0.8235, 0.6436, 0.6365], ["O", 0.0266, 0.9729, 0.9648], ["O", 0.4077, 0.9345, 0.9101], ["Hf", 0.0104, 0.3299, 0.6664], ["O", 0.5362, 0.5155, 0.9031], ["O", 0.4322, 0.4867, 0.6909], ["O", 0.7333, 0.9912, 0.715], ["Ho", 0.3768, 0.0207, 0.6702], ["Hf", 0.0677, 0.8253, 0.7154], ["O", 0.1451, 0.4908, 0.6921], ["Hf", 0.3748, 0.2471, 0.8283], ["O", 0.325, 0.1698, 0.6391], ["O", 0.0316, 0.939, 0.8436], ["O", 0.3549, 0.6899, 0.9562], ["O", 0.7114, 0.5631, 0.7702], ["Ho", 0.4969, 0.113, 0.8752], ["O", 0.3209, 0.1806, 0.6896], ["Ho", 0.5145, 0.5225, 0.8594], ["O", 0.8643, 0.0509, 0.855], ["Hf", 0.1422, 0.1287, 0.6649], ["O", 0.8201, 0.8771, 0.9053], ["O", 0.8461, 0.1692, 0.6411], ["O", 0.6873, 0.8704, 0.9605], ["O", 0.0098, 0.4916, 0.6419], ["Ho", 0.9563, 0.3258, 0.7864], ["Hf", 0.8941, 0.7353, 0.7714], ["Ho", 0.0155, 0.7139, 0.9385], ["O", 0.2587, 0.4812, 0.9071], ["O", 0.1041, 0.186, 0.9091], ["Hf", 0.3268, 0.7039, 0.9141], ["O", 0.9485, 0.6874, 0.6841], ["Hf", 0.8623, 0.7984, 0.6626], ["O", 0.1234, 0.6287, 0.9148], ["Ho", 0.2111, 0.683, 0.6679], ["O", 0.9986, 0.7115, 0.8044], ["O", 0.2529, 0.9297, 0.782], ["Ho", 0.6704, 0.0131, 0.6676], ["Ho", 0.643, 0.6764, 0.9356], ["O", 0.8134, 0.6637, 0.9586], ["O", 0.3101, 0.6623, 0.8702], ["O", 0.1592, 0.3321, 0.9595], ["Ho", 0.5176, 0.8523, 0.7305], ["O", 0.4058, 0.7467, 0.7894], ["O", 0.4905, 0.0405, 0.9623], ["Ho", 0.6178, 0.9954, 0.9363], ["O", 0.5148, 0.0041, 0.6393], ["O", 0.167, 0.4937, 0.7682], ["Hf", 0.625, 0.1013, 0.7986], ["O", 0.5954, 0.7497, 0.8493], ["O", 0.4894, 0.5006, 0.9604], ["Hf", 0.7016, 0.9015, 0.8777], ["O", 0.7593, 0.3057, 0.7722], ["O", 0.4948, 0.4442, 0.8114], ["O", 0.4974, 0.498, 0.6378], ["O", 0.1262, 0.0046, 0.7383], ["O", 0.145, 0.2894, 0.6403], ["O", 0.6301, 0.3357, 0.6414], ["Ho", 0.9412, 0.0476, 0.9374], ["O", 0.1938, 0.8434, 0.9636], ["O", 0.0361, 0.6989, 0.7485], ["O", 0.5721, 0.0296, 0.7591]]}, "definitions": "The barrier for holes is the channel's valence edge less the insulator's, and that for electrons is the insulator's conduction edge less the channel's. By our own rule, the glass's valence edge passes over one filled level for every 20 anions, which in oxides usually puts it 0.2 to 0.7 eV under the highest, and with nitrogen can put it further. Its conduction edge passes over up to as many empty levels that are spread over fewer than ten atoms.", "run_times": ["r²SCAN and HSE06 on the channel's crystal in our DFT code (4 atoms): 11 s on 16 vCPUs (Intel Xeon).", "melt, quench and vibrations of the glass with PET-MAD, 6 runs (100 atoms): 1,640 to 2,567 s each on 4 vCPUs (AMD EPYC).", "r²SCAN relaxation of the glass in our DFT code, 6 runs (100 atoms): 196 to 1,130 s each on 16 vCPUs (Intel Xeon).", "levels of the glass in our DFT code, once with HSE06 and twice with dielectric-dependent PBE0, 6 runs (100 atoms): 489 to 712 s each on 16 vCPUs (AMD EPYC, Intel Xeon).", "melt and quench of the insulator on the channel with PET-MAD, 10 runs (285 atoms): 786 to 1,831 s each on 16 vCPUs (AMD EPYC, Intel Xeon).", "r²SCAN relaxation of the stack in our DFT code, 10 runs (375 atoms): 547 to 1,899 s each on 16 vCPUs (AMD EPYC, Intel Xeon)."]}